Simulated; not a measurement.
{"formula": "SnSb11", "space_group": "P3m1", "property": "Mössbauer parameters", "of": {"nucleus": "121Sb"}, "method": {"name": "r²SCAN+rVV10", "program": "dft", "known_error": "In our tests its isomer shifts missed 16 measured ones by 0.5 mm/s on average, and its quadrupole couplings missed 83 measured ones of various elements, three of them Sb's, by 10% in the median."}, "notes": ["The parameters are for atoms at rest. Velocities are for the γ ray of 37.13 keV. The coupling is eQVzz, for the ground level's tabulated quadrupole moment Q of −543 mb (Stone, IAEA, INDC(NDS)-0833, 2021). A site's number counts its element's sites in the structure's order.", "The isomer shift is against InSb, from the density at the nucleus by a straight line that is fitted to the measured shifts of 16 sites. In our tests that line put InSb itself at +0.47 mm/s, and not at zero. How well it ranks similar crystals hasn't been tested.", "Spin–orbit coupling is left out, which can move the gradients at and beside Sn and Sb. In our tests it moved some heavy elements' by next to nothing, and Bi's in Bi₂Se₃ by over half."], "caution": "Some of these results are doubtful; see the notes after them.", "values": {"sites": {"Sb1": {"isomer_shift_mm_per_s": -2.3, "quadrupole_coupling_mm_per_s": 1.48, "Vzz_1e21_V_per_m2": -3.38, "asymmetry": 0, "Vzz_axis": "along c"}, "Sb2": {"isomer_shift_mm_per_s": -2.63, "quadrupole_coupling_mm_per_s": 1.93, "Vzz_1e21_V_per_m2": -4.39, "asymmetry": 0, "Vzz_axis": "along c"}, "Sb3": {"isomer_shift_mm_per_s": -2.7, "quadrupole_coupling_mm_per_s": 1.62, "Vzz_1e21_V_per_m2": -3.69, "asymmetry": 0, "Vzz_axis": "along c"}, "Sb4": {"isomer_shift_mm_per_s": -1.38, "quadrupole_coupling_mm_per_s": -1.85, "Vzz_1e21_V_per_m2": 4.22, "asymmetry": 0, "Vzz_axis": "along c"}, "Sb5": {"isomer_shift_mm_per_s": -2.79, "quadrupole_coupling_mm_per_s": 1.74, "Vzz_1e21_V_per_m2": -3.97, "asymmetry": 0, "Vzz_axis": "along c"}, "Sb6": {"isomer_shift_mm_per_s": -2.59, "quadrupole_coupling_mm_per_s": 1.88, "Vzz_1e21_V_per_m2": -4.28, "asymmetry": 0, "Vzz_axis": "along c"}, "Sb7": {"isomer_shift_mm_per_s": -2.45, "quadrupole_coupling_mm_per_s": 2.22, "Vzz_1e21_V_per_m2": -5.07, "asymmetry": 0, "Vzz_axis": "along c"}, "Sb8": {"isomer_shift_mm_per_s": -3.08, "quadrupole_coupling_mm_per_s": 1.02, "Vzz_1e21_V_per_m2": -2.33, "asymmetry": 0, "Vzz_axis": "along c"}, "Sb9": {"isomer_shift_mm_per_s": -2.46, "quadrupole_coupling_mm_per_s": 1.89, "Vzz_1e21_V_per_m2": -4.32, "asymmetry": 0, "Vzz_axis": "along c"}, "Sb10": {"isomer_shift_mm_per_s": -2.52, "quadrupole_coupling_mm_per_s": 1.91, "Vzz_1e21_V_per_m2": -4.37, "asymmetry": 0, "Vzz_axis": "along c"}, "Sb11": {"isomer_shift_mm_per_s": -2.5, "quadrupole_coupling_mm_per_s": 1.7, "Vzz_1e21_V_per_m2": -3.89, "asymmetry": 0, "Vzz_axis": "along c"}}, "mean_isomer_shift_mm_per_s": -2.49}, "structure": {"cell": {"a": 4.291, "c": 22.891}, "sites": [["Sn", "1a", 0, 0, 0], ["Sb", "1a", 0, 0, 0.2324], ["Sb", "1a", 0, 0, 0.5006], ["Sb", "1a", 0, 0, 0.7346], ["Sb", "1b", "1/3", "2/3", 0.064], ["Sb", "1b", "1/3", "2/3", 0.3334], ["Sb", "1b", "1/3", "2/3", 0.5678], ["Sb", "1b", "1/3", "2/3", 0.8342], ["Sb", "1c", "2/3", "1/3", 0.1648], ["Sb", "1c", "2/3", "1/3", 0.4007], ["Sb", "1c", "2/3", "1/3", 0.6673], ["Sb", "1c", "2/3", "1/3", 0.9023]], "relaxed_in": "r²SCAN+rVV10", "starting_structure": "a guess, made by putting other elements into another crystal's structure, and relaxing or resizing it with learned potentials"}, "ground_state": {"method": "r²SCAN+rVV10", "program": "dft", "energy_above_hull_meV_per_atom": 6, "magnetic_order": "none"}, "notes_on_the_results": {"notes": ["At Sb2, a coarser mesh of k-points changes the quadrupole coupling by 0.11 mm/s.", "At Sb3, a coarser mesh of k-points changes the quadrupole coupling by 0.12 mm/s.", "At Sb4, a coarser mesh of k-points changes the quadrupole coupling by 0.19 mm/s.", "At Sb5, a coarser mesh of k-points changes the quadrupole coupling by 0.14 mm/s.", "At Sb7, a coarser mesh of k-points changes the quadrupole coupling by 0.12 mm/s.", "At Sb9, a coarser mesh of k-points changes the quadrupole coupling by 0.17 mm/s.", "At Sb11, a coarser mesh of k-points changes the quadrupole coupling by 0.09 mm/s.", "By Löwdin's projections, Sb10's valence shell holds 1.78 s and 3.19 p electrons, of which the p orbital along the axis of Vzz holds 1.11 electrons, and the two across it 1.04 each on average; Sb2's valence shell holds 1.78 s and 3.18 p electrons, of which the p orbital along the axis of Vzz holds 1.11 electrons, and the two across it 1.04 each on average; Sb7's valence shell holds 1.78 s and 3.20 p electrons, of which the p orbital along the axis of Vzz holds 1.12 electrons, and the two across it 1.04 each on average. These counts move charge from anions to cations, so they compare only between sites with like neighbours, and to about 0.03 electron. In our tests an imbalance of under 0.2 electron followed the gradient poorly. In a few test crystals an s electron was worth about −19 mm/s of shift, and a p electron +1."]}, "run_times": {"this_property": ["r²SCAN+rVV10 single point with electric field gradients, 2 runs (12 atoms): 19 s (288 k-points) and 23 s (576 k-points) on 16 vCPUs (AMD EPYC).", "r²SCAN+rVV10 single point (12 atoms, 288 k-points): 20 s on 16 vCPUs (AMD EPYC).", "Together these used 17 vCPU-minutes."]}}